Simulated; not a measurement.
{"formula": "Th4GeAsTe2", "space_group": "P2/m", "property": "optical response and colour of a metal", "method": {"name": "r²SCAN+rVV10", "program": "dft", "known_error": "In our tests on 21 metals, its reflectance near 633 nm missed the measured one by 4 percentage points in the median, but by 19 to 28 in copper, TiN and AuAl₂, and in an earlier test by 38 in VN."}, "notes": ["The spectrum is that of independent particles, without local fields or spin–orbit coupling. The free electrons' damping isn't calculated, but taken as 0.1 eV. The transitions between bands are smeared by 0.1 eV, and their lifetimes, which would smooth peaks and dips, are left out.", "A reflectance is a flat surface's at normal incidence, and the colour is that of its mirror reflection in daylight. They and ε are means over polarisations. The film is free-standing and has that mean ε, and the sunlight is AM1.5G. The sphere is far smaller than the wavelength, and a value for a range is a mean over photon energy. The dip is the lowest clear local minimum from 390 to 750 nm, and its place is only rough.", "The lowest plasmon is taken as the first energy at which ε₁ rises through zero with an ε₂ under 2, or under 5 if that zero is sharp. The strongest peak of energy loss can lie far higher. Over 8 eV ε₁ often grazes zero, so the plasmon can be many eV wide, and another zero could have counted. Its energy hasn't been tested against measurement."], "structure": {"cell": {"a": 7.478, "b": 4.323, "c": 7.72, "beta": 108.88}, "sites": [["Th", "2m", 0.2609, 0, 0.7843], ["Th", "2n", 0.2381, 0.5, 0.2153], ["Ge", "1a", 0, 0, 0], ["As", "1e", 0.5, 0.5, 0], ["Te", "1f", 0, 0.5, 0.5], ["Te", "1g", 0.5, 0, 0.5]], "relaxed_in": "r²SCAN+rVV10", "starting_structure": "a calculated one from the Alexandria database"}, "values": {"unscreened_plasma_energy_of_free_electrons_eV": 3.6, "least_unscreened_plasma_energy_over_polarisations_eV": 2.97, "polarisation_of_plasmon_and_onset": "in the direction in which the crystal conducts best", "lowest_plasmon_eV": 15.45, "interband_onset_eV": null, "reflectance_percent": {"450 nm": 30, "550 nm": 25, "633 nm": 22, "650 nm": 24}, "permittivity_at_633_nm": {"ε1": 1.9, "ε2": 4.2}, "dip_in_reflectance": {"wavelength_nm": 620, "reflectance_percent": 21}, "interband_ε2": {"0.5 eV": 50, "0.75 eV": 24, "1 eV": 28, "1.25 eV": 13, "1.5 eV": 7.1, "2 eV": 4.1, "3 eV": 8.0, "5 eV": 12}, "colour_CIELAB": {"L*": 57, "a*": -2, "b*": -8, "C*": 8}, "sunlight_absorbed_by_an_opaque_piece_percent": 51, "daylight_through_a_10_nm_film_percent": 58, "width_of_hyperbolic_range_eV": 0.0, "absorption_of_a_small_sphere_in_water_um2_per_um3": {"400 to 700 nm": 15, "700 to 1350 nm": 14}, "mean_interband_ε2_from_800_to_2500_nm": 22}, "ground_state": {"method": "r²SCAN+rVV10", "program": "dft", "energy_above_hull_meV_per_atom": 0, "magnetic_order": "none"}, "notes_on_the_results": {"notes": ["The free electrons' plasma energy is 3.60 eV (3.9 at 4° from a, 3.8 along b and 3.0 nearly perpendicular to the ab plane). The plasmon is given for light polarised in the direction in which the crystal conducts best. That polarisation's ε₁ first rises through zero at 1.83 eV, but with an ε₂ of 4.0 that is too damped to count as a plasmon. With such a loss a zero counts only if its width is under a fifth of its energy, and this one's width is 0.51 eV. The lowest zero that is sharp, or has little loss, is the plasmon at 15.45 eV.", "Up to 8 eV, the mean ε₂ of the transitions between bands has a local peak of 12 at 4.9 eV. For light polarised in the direction in which the crystal conducts best, the ε₂ of the transitions between bands is already over 1 at 0.3 eV, the lowest energy that is looked at, so no onset is given. A clear window, in which it stays under 1 just above the plasmon, is looked for only where the plasmon lies under 5 eV.", "At 633 nm, depending on the polarisation, the reflectance runs from 20 to 24%, a contrast of 4 points.", "Between 0.5 and 5 eV, a small sphere of it in water absorbs with its most prominent peak at 1.74 eV, where its cross-section for each volume is 33 μm² per μm³ and ε is −1.5 + 4.5i for the polarisation that absorbs most. The sphere's plasmon needs ε₁ near −3.5 and a small ε₂.", "From 0.54 eV to 0.97 eV, ε₁ is negative for one polarisation and positive for another, and that is the widest of several such stretches. But to count as hyperbolic it has to be larger in size than ε₂ in both, and no such range is 0.05 eV wide. Within that stretch it comes nearest at 0.72 eV, where ε is −47 + 28i along b and 24 + 26i perpendicular to the ab plane."]}, "run_times": {"this_property": ["r²SCAN+rVV10 single point with independent-particle optics (8 atoms, 250 k-points, 169 bands, k·p interpolation between the k-points): 79 s on 16 vCPUs (Intel Xeon)."]}}